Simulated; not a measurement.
{"formula": "Y2CrCoSi2C", "space_group": "Cm", "property": "magnetic ordering temperature, exchange couplings and magnons", "method": {"name": "r²SCAN linear response, with a classical Monte Carlo", "program": "The DFT code and UppASD 6.0.2"}, "notes": ["The spins are turned slightly, with all the electrons free to relax, and the energy is mapped on E = −Σ J e·e over pairs of unit vectors, so a positive J favours parallel spins.", "The Curie–Weiss temperature is much rougher than an ordering temperature, and can have the wrong sign where couplings compete.", "A coupling's neighbours are the number of such pairs that an atom of its first site has, on average.", "The remaining notes are on the crystal's structure and ground state.", "r²SCAN puts the magnetic metals Cr, Fe and Co too low in energy beside many of their compounds, so one that has been made can seem unstable, most of all where that element is among its competing phases.", "r²SCAN can give a metal moments that are too large, or that the real one lacks, and can choose the wrong order."], "caution": "Some of these results are doubtful; see the notes after them.", "values": {"curie_temperature_K": 206, "mean_field_temperature_K": 280, "curie_weiss_temperature_K": 85, "model_keeps_the_order": true, "magnon_bandwidth_meV": 204, "spin_wave_stiffness_meV_Å2": 966, "exchange_stiffness_pJ_per_m": 3.8, "mean_spins_with_what_they_induce_μB": {"Cr": 1.46, "Co": 0.36}, "chief_couplings": [{"pair": "Cr–Co", "distance_Å": 2.86, "neighbours": 2, "spins": "opposed", "J_meV": -8.8}, {"pair": "Cr–Co", "distance_Å": 3.65, "neighbours": 1, "spins": "opposed", "J_meV": -24.8}, {"pair": "Cr–Co", "distance_Å": 5.35, "neighbours": 2, "spins": "opposed", "J_meV": -2.2}, {"pair": "Cr–Co", "distance_Å": 5.35, "neighbours": 2, "spins": "opposed", "J_meV": 1.2}, {"pair": "Cr–Cr", "distance_Å": 3.92, "neighbours": 2, "spins": "parallel", "J_meV": 4.5}, {"pair": "Cr–Cr", "distance_Å": 7.83, "neighbours": 2, "spins": "parallel", "J_meV": 9.5}, {"pair": "Cr–Cr", "distance_Å": 8.28, "neighbours": 2, "spins": "parallel", "J_meV": 4.3}, {"pair": "Co–Co", "distance_Å": 3.92, "neighbours": 2, "spins": "parallel", "J_meV": -1.7}]}, "structure": {"cell": {"a": 10.698, "b": 3.916, "c": 6.84, "beta": 129.31}, "sites": [["Y", "2a", 0, 0, 0], ["Y", "2a", 0.1237, 0, 0.5843], ["Cr", "2a", 0.3619, 0, 0.1993], ["Co", "2a", 0.7651, 0, 0.3838], ["Si", "2a", 0.4011, 0, 0.5829], ["Si", "2a", 0.7073, 0, 0.9909], ["C", "2a", 0.5626, 0, 0.2924]], "relaxed_in": "r²SCAN", "starting_structure": "a calculated one from the Open Quantum Materials Database"}, "ground_state": {"method": "r²SCAN", "program": "dft", "energy_above_hull_meV_per_atom": 11, "magnetic_order": "ferrimagnetic"}, "notes_on_the_results": {"notes": ["In this calculation it is a metal. The moment on C (0.10 μB) counts as induced, and not as a spin. Induced moments are by Hirshfeld's partitioning.", "All of one atom's couplings add up to: Cr +92.5, Co +36.4 meV. In such a sum each counts as positive where it favours this order. The model fades them out between 12 and 24 Å, and each sum is of the faded ones, though the chief couplings are given whole. In the model, parallel spins lie 46 meV per spin above this order, with the structure held.", "In the model this order is stable against every small turn, so no spiral, canting or other order lies lower.", "Pairs with the small moments of Co carry 64% of the couplings. Such moments change their size as they turn, which the model leaves out, so the temperatures are rough. In a ferrimagnet the Curie–Weiss temperature describes only the susceptibility far above the transition, and says little about the transition itself.", "The magnons are from linear spin-wave theory without anisotropy. Their stiffness is the geometric mean of three principal values that run from 580 to 1700 meV Å². The higher magnons would be broadened by the electrons' spin flips.", "The response is on a k-mesh of 882 points, with a smearing of 0.1 eV.", "A metal's distant couplings converge slowly. In our test on 142 metals of up to 16 atoms, by the force theorem, a k-mesh 1.5 times as fine, with the couplings faded out by 36 Å, changed the mean-field temperature by a median 1%. It changed those stiffnesses and magnon speeds that we would give as values by a median 3%, and one in ten by over 14%, and it reversed the order's stability against small turns in 9 of the metals."]}, "run_times": {"this_property": ["r²SCAN single point (7 atoms, 144 k-points, spin-polarised, light settings): 19 s on 4 vCPUs (AMD EPYC).", "r²SCAN single point with exchange couplings (7 atoms, 882 k-points, spin-polarised): 20 min on 8 vCPUs (Intel Xeon).", "UppASD, classical Heisenberg Monte Carlo temperature scan with the model's ground state and spin waves (2 spins and 1,055 couplings per cell, supercells of some thousands of spins): 6.8 min on 2 vCPUs (AMD EPYC).", "Together these used 2.9 vCPU-hours."]}}